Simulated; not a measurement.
{"formula": "SrIrF6", "space_group": "Fm-3m", "property": "band gap", "method": {"name": "HSE06, without phonons or spin–orbit coupling", "program": "The DFT code (and the DFT code for the ground state's spin–orbit coupling)", "known_error": "In our one test on a magnet of a 4d or 5d metal HSE06's gap was about 2 eV wider than the measured one, and in 44 magnetic insulators of 3d metals it missed by 0.7 eV on average."}, "notes": ["Spin–orbit coupling, which is left out, may change this gap.", "An atomic sphere holds only a third to three quarters of a 4d or 5d ion's spin.", "The remaining notes are on the crystal's structure and ground state.", "r²SCAN can choose the wrong magnetic order, or give one to a crystal that really has none."], "caution": "The crystal's structure or ground state is in some doubt; see the notes after the results.", "structure": {"cell": {"a": 8.681}, "sites": [["Sr", "4a", 0, 0, 0], ["Ir", "4b", 0.5, 0.5, 0.5], ["F", "24e", 0.2766, 0, 0]], "relaxed_in": "r²SCAN", "starting_structure": "a calculated one from the Alexandria database"}, "values": {"band_gap_eV": 2.06, "gap_type": "direct", "valence_top_at": "X", "conduction_bottom_at": "X", "least_direct_gap_eV": 2.06, "band_gap_with_spin_orbit_eV": null, "sizes_of_the_largest_moments_within_atomic_spheres_μB": {"Ir": 0.54}}, "ground_state": {"method": "r²SCAN", "program": "The DFT code, and the DFT code for spin–orbit coupling, in r²SCAN's locally collinear form", "energy_above_hull_meV_per_atom": 47, "band_gap_eV": 0.43, "band_gap_with_spin_orbit_eV": 0.65, "magnetic_order": "ferromagnetic", "kind_of_order_is_decided_in_this_method": false}, "notes_on_the_results": {"notes": ["Both edges belong to the minority spin.", "The conduction bands are as low at Γ, to within 0.01 eV.", "HSE06 with spin–orbit coupling isn't set up here for magnets. The change that the coupling makes in r²SCAN would leave a gap of 2.28 eV, but what it does to this partly filled shell there needn't hold in HSE06.", "The remaining notes are on the crystal's structure and ground state.", "The crystal lies 47 meV per atom above another structure of this formula, one built by analogy with a form of BaIrF₆, in space group P-1.", "The magnetic order is undecided, since the lowest states are too close to rank with confidence.", "The gap depends on the order: in r²SCAN and on the same k-points, another state, with opposed spins and no net moment, has a gap that is 0.07 eV wider.", "A distortion to a lower symmetry shifts atoms by up to 0.04 Å, which is averaged out in the structure that is given.", "In a run with spin–orbit coupling, the spin density nearly cancels within each atom and over the cell, but it doesn't vanish. The magnetic orders were compared without the coupling, which can change which is lowest.", "The two runs' gaps are 0.68 eV with the coupling and 0.46 eV without it, and the gap that is given adds that change to the ground state's own.", "With spin–orbit coupling, Ir's spin density can point many ways within each atom, and r²SCAN has no unique form for that. The run with it takes the locally collinear form, which follows the spin's direction at each point. The gap and Ir's spin can depend strongly on that choice, and on the code. The projected form, which is the DFT code's default and takes only the spin along one axis, tends to give narrower gaps, and the multicollinear form wider ones. None is known to be the most accurate."]}, "run_times": {"this_property": ["HSE06 single point with band energies (8 atoms, 75 k-points, bands at 4 k-points, spin-polarised): 27 s on 16 vCPUs (AMD EPYC)."]}}